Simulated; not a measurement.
{"formula": "NaAuF4", "space_group": "I4/mcm", "property": "Seebeck coefficient against doping and temperature", "of": {"carriers": "holes"}, "method": {"name": "Boltzmann equation at a constant relaxation time, on HSE06's bands with spin–orbit coupling, as our own script fitted them to its levels and r²SCAN's", "program": "The DFT code and BoltzTraP2 26.3.1", "known_error": "In our only tests with gaps over 1 eV in r²SCAN, on three oxides and TiCoSb, whose gaps reach 2.2 eV, it fell short of all 14 measured coefficients, typically by a third."}, "notes": ["BoltzTraP2 interpolated the bands from 152 k-points that symmetry leaves distinct, and misses further points near the edges by about 1 meV.", "Each mass is that of one parabolic band with as many holes and the same conductivity or Seebeck coefficient.", "The values without an axis are for grains of all orientations side by side.", "While one sign of carrier conducts, the coefficient depends on how the relaxation time changes with energy, and not on its length. The second set of values has scattering in proportion to the density of states, which in doped crystals missed measurements by more, nearly always falling short, and sometimes had the wrong sign.", "Doping only moves the Fermi level in the static crystal's bands, which is crude at 10²¹ per cm³. Phonon drag and polarons are left out, and whether the crystal can be so doped or so heated isn't calculated.", "The remaining notes are on the crystal's structure and ground state.", "In our tests on compounds of Rh, Ir, Pd, Pt or Au with oxygen or a halogen, the gap in r²SCAN was typically 30 to 50% narrower than HSE06's, which may itself be too wide."], "caution": "Some of these results are doubtful; see the notes after them.", "structure": {"cell": {"a": 5.614, "c": 10.438}, "sites": [["Na", "4a", 0, 0, 0.25], ["Au", "4d", 0, 0.5, 0], ["F", "16l", 0.1736, 0.6736, 0.1305]], "relaxed_in": "r²SCAN", "starting_structure": "a measured one from the Crystallography Open Database"}, "values": {"net_doping_per_cm3": [1e+18, 1e+19, 1e+20, 1e+21], "seebeck_coefficient_microvolt_per_K": {"300 K": [755, 557, 362, 186], "600 K": [846, 648, 450, 255], "900 K": [877, 679, 480, 282]}, "seebeck_coefficient_with_scattering_by_density_of_states_microvolt_per_K": {"300 K": [652, 455, 262, 107], "600 K": [798, 600, 403, 222], "900 K": [858, 660, 462, 270]}, "seebeck_coefficient_by_axis_microvolt_per_K": {"a": {"300 K": [767, 569, 374, 200], "600 K": [858, 660, 462, 267], "900 K": [886, 688, 490, 291]}, "c": {"300 K": [719, 521, 325, 141], "600 K": [789, 591, 393, 195], "900 K": [818, 620, 421, 222]}}, "conductivity_over_relaxation_time_1e18_per_ohm_m_s": {"300 K": [0.0074, 0.074, 0.73, 6.5], "600 K": [0.0056, 0.056, 0.56, 5.3], "900 K": [0.0049, 0.049, 0.48, 4.7]}, "conductivity_over_relaxation_time_by_axis_1e18_per_ohm_m_s": {"a": {"300 K": [0.0082, 0.082, 0.81, 7.5], "600 K": [0.0069, 0.069, 0.69, 6.7], "900 K": [0.0063, 0.063, 0.63, 6.2]}, "c": {"300 K": [0.0059, 0.059, 0.57, 4.5], "600 K": [0.003, 0.03, 0.29, 2.6], "900 K": [0.002, 0.02, 0.2, 1.8]}}, "fermi_level_below_the_valence_band_top_eV": {"300 K": [-0.16, -0.1, -0.04, 0.03], "600 K": [-0.38, -0.26, -0.14, -0.02], "900 K": [-0.63, -0.45, -0.27, -0.08]}, "conductivity_mass_in_electron_masses": {"300 K": [3.8, 3.8, 3.8, 4.3], "600 K": [5.0, 5.0, 5.1, 5.3], "900 K": [5.8, 5.8, 5.8, 5.9]}, "seebeck_mass_in_electron_masses": {"300 K": [7.6, 7.6, 7.7, 8.5], "600 K": [7.7, 7.7, 7.7, 7.6], "900 K": [6.5, 6.5, 6.5, 6.3]}, "highest_power_factor_over_relaxation_time_1e10_W_per_m_K2_s": {"300 K": 23, "600 K": 35, "900 K": 38}, "doping_at_that_power_factor_per_cm3": {"300 K": 1e+21, "600 K": 1e+21, "900 K": 1e+21}, "seebeck_coefficient_at_that_power_factor_microvolt_per_K": {"300 K": 186, "600 K": 255, "900 K": 282}, "gap_of_these_bands_eV": 4.22}, "ground_state": {"method": "r²SCAN", "program": "dft", "energy_above_hull_meV_per_atom": 0, "magnetic_order": "none"}, "notes_on_the_results": {"notes": ["The bands are r²SCAN's, corrected by a fit to HSE06's own levels at 36 k-points. Near the edges the fit misses a point that is left out of it by about 4 meV, on average.", "The bands have a gap of 4.22 eV, against a gap of 2.55 eV in r²SCAN with spin–orbit coupling.", "Within 0.3 eV of their top, the valence bands have maxima at the zone-boundary point k = (0.5, 0.5, 0) (2 valleys), at the zone-boundary point k = (0, 0, 1) (one valley, 0.02 eV lower) and at Γ (one valley, 0.05 eV lower). Here k is in the reciprocal axes of the conventional cell. Valleys with a barrier of under 15 meV between them count as one.", "The highest power factor is sought among the dopings of 10¹⁷ to 10²¹ per cm³ that give the coefficient the carriers' own sign, and leave the Fermi level within 0.5 eV of the gap. At 300, 600 and 900 K it is still rising at one of those limits.", "The remaining notes are on the crystal's structure and ground state.", "Learned potentials relaxed some other structures of this formula and put them higher, and DFT didn't calculate them, so one may still be lower."]}, "run_times": {"this_property": ["r²SCAN+SOC single point with band energies, 3 runs (12 atoms, 75 k-points): from 10 s (bands at 30 k-points) to 45 s (bands at 132 k-points) on 16 vCPUs (Intel Xeon), summing to 72 s.", "r²SCAN+SOC single point with band energies (12 atoms, 75 k-points, bands at 6 k-points): 20 s on 4 vCPUs (Intel Xeon).", "Gaussian-process model of a hybrid's correction to the bands, 3 runs: 1 to 2 s each on 4 vCPUs (AMD EPYC), summing to 4 s.", "HSE06+SOC single point with band energies, 2 runs (12 atoms, 3×3×3 k-mesh, light settings): 58 s (bands at 18 k-points) and 86 s (bands at 12 k-points) on 16 vCPUs (Intel Xeon).", "BoltzTraP2, band interpolation and Boltzmann transport (12 atoms, 8 bands, 152 irreducible k-points): 4 s on 4 vCPUs (AMD EPYC).", "BoltzTraP2, band interpolation and search for valleys (12 atoms, 8 bands, 152 irreducible k-points): 2 s on 4 vCPUs (AMD EPYC).", "Together these used 60 vCPU-minutes."]}}